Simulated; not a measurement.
{"formula": "CeAu2Ge2", "space_group": "C2/m", "property": "Bader charges", "method": {"name": "r²SCAN, with Bader's analysis of the density", "program": "our DFT code", "known_error": "In our tests on over 100 crystals, our DFT code's and VASP's mean charges of an element differed by 0.01 e in the median, and by about 0.3 e at most, in perchlorates, where our DFT code's match a calculation with all the electrons."}, "notes": ["A Bader charge is not an oxidation state: in a salt it's usually smaller, and in an alloy it also counts how the atoms share the space.", "Our own script averages the atoms' charges, and gives any maximum of the density on a bond between two like atoms of a non-metal or metalloid to those atoms.", "Electrons between the atoms, as in an electride, count as an atom's unless the density has a maximum there.", "The values leave out spin–orbit coupling.", "The remaining notes are on the crystal's structure and ground state.", "r²SCAN leaves the 4f electron of trivalent Ce at the Fermi level, which can make an insulator a metal. A partly filled 4f shell has several states in r²SCAN, and a calculation can end in one that is up to 0.1 eV per atom above the lowest.", "r²SCAN can give a metal moments that are too large, or that the real one lacks, and can choose the wrong order."], "caution": "The crystal's structure or ground state is in some doubt; see the notes after the results.", "values": {"mean_charges_e": {"Ce": 1.6, "Au": -0.71, "Ge": -0.09}, "mean_basin_volumes_Å3": {"Ce": 21.7, "Au": 22.5, "Ge": 18.3}}, "structure": {"cell": {"a": 11.29, "b": 4.457, "c": 4.473, "beta": 113.3}, "sites": [["Ce", "2a", 0, 0, 0], ["Au", "4i", 0.2458, 0, 0.7721], ["Ge", "4i", 0.3823, 0, 0.4115]], "relaxed_in": "r²SCAN", "starting_structure": "a calculated one from the Materials Project"}, "ground_state": {"method": "r²SCAN", "program": "our DFT code", "energy_above_hull_meV_per_atom": 0, "magnetic_order": "antiferromagnetic", "kind_of_order_is_decided_in_this_method": false}, "notes_on_the_results": {"notes": ["The remaining notes are on the crystal's structure and ground state.", "The crystal's relaxation began in space group I4/mmm with 5 atoms in the primitive cell, and didn't keep that symmetry.", "The magnetic order is undecided, since the lowest states are too close to rank with confidence."]}, "run_times": {"this_property": ["Our DFT code, r²SCAN single point with Bader charges, with its SCF unconverged (20 atoms, 240 k-points, spin-polarised): 20 min on 16 vCPUs (AMD EPYC).", "Our DFT code, r²SCAN single point with Bader charges (20 atoms, 240 k-points, spin-polarised): 1.7 h on 32 vCPUs (Intel Xeon).", "Together these used 60 vCPU-hours."]}}